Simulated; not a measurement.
{"formula": "Cd5SeS4", "space_group": "R3m", "property": "point defect", "of": {"defect": "S vacancy", "site": ["S", "3a", 0, 0, 0.2461]}, "method": {"name": "DD-RSH-CAM supercell at one k-point, with the atoms held where r²SCAN+rVV10 left them after a search in PBEsol, and corrected for its size", "program": "VASP 6.6.1, with our DFT code for the band gap and the permittivities, and pydefect 0.10.1 for the correction", "known_error": "Seven anion vacancies' levels were 0.2 eV from measured ones on average."}, "notes": ["VASP then ran DD-RSH-CAM on four of the defect's structures and on the perfect cell, with the atoms held. Those are the states that were stable in r²SCAN or might become so, and the hybrid hasn't tested any other charge. The valence-band top is the perfect cell's highest level, moved by r²SCAN's step from its k-point to the true top, and the gap of 2.2 eV is DD-RSH-CAM's by our DFT code. DD-RSH-CAM's share of exact exchange falls from 100% at short range to 18% at long range, which is the inverse of the crystal's electronic permittivity, and is half way between at 0.4 Å.", "The remaining notes are on the crystal's structure and ground state.", "The gap in r²SCAN+rVV10 is typically 20 to 30% too narrow, by our tests."], "caution": "Some of these results are doubtful; see the notes after them.", "values": {"host_band_gap_eV": 2.22, "stable_charges": [2, 0], "further_charges_may_be_stable": true, "transition_levels": [{"charges": "+2/0", "above_valence_band_eV": 1.43, "below_conduction_band_eV": 0.79}]}, "structure": {"cell": {"a": 4.171, "c": 51.133}, "sites": [["Cd", "3a", 0, 0, 0], ["Cd", "3a", 0, 0, 0.1965], ["Cd", "3a", 0, 0, 0.3987], ["Cd", "3a", 0, 0, 0.5955], ["Cd", "3a", 0, 0, 0.7976], ["Se", "3a", 0, 0, 0.6471], ["S", "3a", 0, 0, 0.0494], ["S", "3a", 0, 0, 0.2461], ["S", "3a", 0, 0, 0.4483], ["S", "3a", 0, 0, 0.8472]], "relaxed_in": "r²SCAN+rVV10", "starting_structure": "a calculated one from the Alexandria database"}, "ground_state": {"method": "r²SCAN+rVV10", "program": "our DFT code", "energy_above_hull_meV_per_atom": 7, "magnetic_order": "none"}, "notes_on_the_results": {"notes": ["Charges from +2 to 0 were calculated, in a supercell of 70 atoms whose images lie 11.0 Å apart. There, at one k-point, VASP relaxed nine defect structures with PBEsol, and then, with r²SCAN+rVV10, the best at each charge that the defect held. A relaxation stops, often at its first step in the second functional, once it is predicted to gain under 4 meV more in the first or 8 meV in the second, and that gain is counted. One that runs out of steps may have up to 50 meV left. The size correction (after Kumagai and Oba) uses a static permittivity of 9.1 to 9.2 by axis. Of three sites it is on the one that is lowest at a charge of +2, by 0.09 and 0.12 eV in PBEsol. Its other charges were started only there, and on another site its levels may differ. Of the four sites that S has, only three were calculated.", "As the Fermi level rises through the gap, the defect's charge goes from +2 to 0. (+2/0) lies 1.43 eV above the valence-band top and 0.79 eV below the conduction-band bottom. It takes more than one electron at once (negative U), and there the charge +1 lies 0.48 eV higher. No negative state was found to be stable in the gap.", "Counting from the valence-band top, the study from r²SCAN+rVV10's energies, in HSE06's gap of 1.7 eV, has (+2/0) at 0.80 eV. That puts (+2/0) 0.91 eV below HSE06's conduction-band bottom.", "At a charge of +2, its 4 nearest Cd (at first 2.54 Å away) move about 0.65 Å outwards. At a charge of 0, its 4 nearest Cd (at first 2.54 Å away) move by up to 0.6 Å outwards and 0.6 Å inwards.", "No run was made at a negative charge, since the search stops where PBEsol shows no level of the defect's own for more electrons, so such a state isn't ruled out."]}, "run_times": {"this_property": ["Our DFT code, r²SCAN DFPT permittivity and Born charges with their ground state (10 atoms, 121 k-points, 864-point k-mesh for the field's response in a reduced basis): 13 min on 16 vCPUs (Intel Xeon).", "Our DFT code, RPA@r²SCAN dielectric matrix at one q-point with its ground state (10 atoms, 4 k-points, 1,071 empty bands, 150 eV screening cutoff): 30 s on 16 vCPUs (AMD EPYC).", "Our DFT code, DD-RSH-CAM single point (10 atoms, 100 k-points): 1.8 min on 16 vCPUs (Intel Xeon).", "Our DFT code, r²SCAN single point, 2 runs (10 atoms): 5 s (49 k-points) and 12 s (196 k-points) on 4 vCPUs (Intel Xeon).", "Our DFT code, r²SCAN single point with band energies, 3 runs (10 atoms): from 11 s (100 k-points, bands at 4 k-points) to 26 s (49 k-points, bands at 3 k-points) on 4 vCPUs (Intel Xeon), summing to 53 s.", "Our DFT code, HSE06 single point (10 atoms, 100 k-points): 60 s on 16 vCPUs (Intel Xeon).", "Our DFT code, r²SCAN DFPT Γ-point phonons, permittivity and Born charges with their ground state (10 atoms, 121 k-points, 864-point k-mesh for the field's response in a reduced basis): 24 min on 16 vCPUs (Intel Xeon).", "pydefect, finite-size charge corrections, 14 runs: 2 to 4 s each on 4 vCPUs, summing to 32 s.", "Its runs, timed or not, include those on the perfect crystal, and the semilocal search for the defect's structures."]}}